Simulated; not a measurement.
{"formula": "Fe3Te3O9(TeO3)", "space_group": "P2_1/c", "property": "band gap", "method": {"name": "HSE06, without phonons or spin–orbit coupling, but for the values that name the coupling", "program": "dft", "known_error": "In our tests on 44 magnetic insulators of 3d metals, HSE06 missed the measured gap, mostly an edge of absorption, by 0.7 eV on average, and was usually too wide."}, "notes": ["HSE06's band edges were sought on its k-mesh, at points where the ground state's bands lie at or near their edges, and where its own levels pointed to a narrower gap. So a place that symmetry doesn't fix is usually taken from those bands, and is only rough.", "That is with the moments along c, and is only an estimate, since a magnet's band edges may be other states in the two methods.", "Coordinates of k are in the reciprocal axes of the conventional cell.", "The remaining notes are on the crystal's structure and ground state.", "r²SCAN+U can choose the wrong magnetic order, or give one to a crystal that really has none."], "structure": {"cell": {"a": 9.196, "b": 7.415, "c": 15.847, "beta": 108.14}, "sites": [["Fe", "4e", 0.0771, 0.1235, 0.096], ["Fe", "4e", 0.173, 0.6328, 0.8024], ["Fe", "4e", 0.1831, 0.1307, 0.8056], ["Te", "4e", 0.0504, 0.622, 0.1354], ["Te", "4e", 0.3191, 0.6275, 0.5096], ["Te", "4e", 0.3347, 0.1418, 0.5322], ["Te", "4e", 0.4826, 0.1096, 0.2539], ["O", "4e", 0.0268, 0.6083, 0.6691], ["O", "4e", 0.0395, 0.1576, 0.6727], ["O", "4e", 0.1167, 0.6113, 0.5098], ["O", "4e", 0.1234, 0.1263, 0.5035], ["O", "4e", 0.1399, 0.1169, 0.3356], ["O", "4e", 0.1743, 0.6178, 0.264], ["O", "4e", 0.3019, 0.6835, 0.9268], ["O", "4e", 0.307, 0.071, 0.9327], ["O", "4e", 0.3211, 0.1692, 0.1134], ["O", "4e", 0.345, 0.5746, 0.7553], ["O", "4e", 0.3792, 0.5525, 0.1179], ["O", "4e", 0.3808, 0.2016, 0.79]], "relaxed_in": "r²SCAN+U (U = 2.5 eV on Fe)", "starting_structure": "a calculated one from the Materials Project"}, "values": {"band_gap_eV": 1.96, "gap_type": "direct", "valence_top_at": "near k = (0.39, 0, −0.42)", "conduction_bottom_at": "near k = (0.39, 0, −0.42)", "least_direct_gap_eV": 1.96, "band_gap_with_spin_orbit_eV": 1.94, "sizes_of_the_largest_moments_within_atomic_spheres_μB": {"Fe": 4.0, "O": 0.18}}, "ground_state": {"method": "r²SCAN+U", "program": "dft", "energy_above_hull_meV_per_atom": 9, "band_gap_eV": 1.47, "band_gap_with_spin_orbit_eV": 1.46, "magnetic_order": "antiferromagnetic"}, "notes_on_the_results": {"notes": ["The valence bands are as high at the zone-boundary point k = (0.5, 0, 0), to within 0.01 eV.", "The gap with spin–orbit coupling is HSE06's, less the 0.02 eV that the coupling takes from the gap in r²SCAN+U on this structure."]}, "run_times": {"this_property": ["HSE06 single point with band energies, 2 runs (76 atoms, 9 k-points, bands at 3 k-points, spin-polarised): 3.0 to 5.5 min each on 32 vCPUs (AMD EPYC).", "PBEsol+U single point, 2 runs (76 atoms, 4 k-points, spin-polarised): 74 to 87 s each on 4 vCPUs (AMD EPYC).", "PBEsol+U search for the lowest filling of the orbitals (76 atoms, 4 k-points, spin-polarised, light settings): 3.8 min on 16 vCPUs (AMD EPYC).", "Together these used 5.7 vCPU-hours."]}}